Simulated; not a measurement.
{"formula": "Sc3In", "space_group": "P6_3/mmc", "property": "phonon-limited electrical resistivity", "method": {"name": "Harmonic phonons and their coupling to each spin's electrons by linear response in PBEsol, without spin–orbit coupling, and then the Boltzmann equation with the spins held in the ground state's order, whose result our own script scales to the converged plasma energies", "program": "dft", "known_error": "It leaves out magnons and disorder of the spins, and in our tests it gave 0.24 to 0.79 times the measured resistivities of seven magnets that are ordered at 300 K, and Fe's current a polarisation of 21%, against 77% measured in a film (arXiv:2412.20531)."}, "notes": ["The mesh of phonons stands for a supercell 13 Å wide.", "The resistivity that is given without an axis is the inverse of the conductivity's mean over directions, any mean free path is a mean too, and each plasma energy a root mean square.", "The current is shared between the spins by Ziman's formula, as if only phonons scattered, and no collision flipped a spin.", "Magnons and disorder of the spins are left out. They add to the resistivity and mix the two spins' currents, the more so the nearer the ordering temperature is, which isn't calculated here.", "A magnet's phonons are interpolated plainly, with no correction from the mesh for the Fermi surface, which can put λ a fifth or more off.", "These numbers are for spins that are held in order, which can itself make directions differ. If the real crystal orders only below 300 K, or not at all, then at 300 K its current isn't polarised, and any disordered moments may scatter more than the phonons do.", "It's in PBEsol since we don't run r²SCAN's linear response on magnets.", "The remaining notes are on the crystal's structure and ground state.", "r²SCAN can give a metal moments that are too large, or that the real one lacks, and can choose the wrong order."], "caution": "Some of these results are doubtful; see the notes after them.", "structure": {"cell": {"a": 6.402, "c": 5.215}, "sites": [["Sc", "6h", 0.8307, 0.6614, 0.25], ["In", "2c", "1/3", "2/3", 0.25]], "relaxed_in": "r²SCAN", "starting_structure": "a measured one from the Crystallography Open Database"}, "values": {"resistivity_300K_microohm_cm": 48, "resistivity_by_axis_300K_microohm_cm": {"a": 45, "c": 56}, "current_weighted_mean_free_path_300K_nm": 5.7, "currents_spin_polarisation_towards_the_majority_percent": -43, "largest_size_of_that_polarisation_along_any_direction_percent": 44, "carriers_by_spin": {"majority": {"plasma_energy_eV": 2.0, "states_at_fermi_level_per_eV_per_atom": 0.88, "electron_phonon_coupling_lambda": 0.57, "transport_electron_phonon_coupling": 0.58}, "minority": {"plasma_energy_eV": 1.8, "states_at_fermi_level_per_eV_per_atom": 0.34, "electron_phonon_coupling_lambda": 0.18, "transport_electron_phonon_coupling": 0.2}}}, "ground_state": {"method": "r²SCAN", "program": "dft", "energy_above_hull_meV_per_atom": 0, "magnetic_order": "ferromagnetic"}, "notes_on_the_results": {"notes": ["The values aren't for the structure given, but for the one to which it relaxes again in PBEsol, where its volume is 3.5% smaller. The moments within its atoms' spheres are 34% below the ground state's, and its net moment is 1.34 μB per formula unit, against the ground state's 1.88.", "Any mean free path isn't scaled to the converged plasma energies, and its convergence wasn't checked. With an eighth of the points on the mesh for the Fermi surface, the resistivity differs by up to 6%. For a spin that carries much of the current, the density of states on the mesh for the Fermi surface is 5% below the converged one, so λ is probably about as much too low. The phonons' own mesh wasn't refined. At q = (0, 0, 0.5) and q = (0.5, 0, 0.5) in the reciprocal axes of the cell that is given, where a distortion would double the primitive cell, the phonons are merely interpolated, so an instability there could be missed."]}, "run_times": {"this_property": ["PBEsol single point, 2 runs (8 atoms, spin-polarised): 7 s (80 k-points) and 14 s (640 k-points) on 4 vCPUs (AMD EPYC).", "PBEsol relaxation (8 atoms, 252 k-points, spin-polarised, 5 steps): 16 s on 4 vCPUs (AMD EPYC).", "PBEsol DFPT electron–phonon coupling with its ground state and Boltzmann resistivity (8 atoms, 324 k-points, 12-point q-mesh, 6,144-point fine k- and q-mesh, spin-polarised): 17 min on 60 vCPUs (Intel Xeon).", "Together these used 17 vCPU-hours."]}}